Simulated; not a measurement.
{"formula": "PtGa2", "space_group": "Fm-3m", "property": "Bader charges", "method": {"name": "r²SCAN, with Bader's analysis of the density", "program": "our DFT code", "known_error": "In our tests on over 100 crystals, our DFT code's and VASP's mean charges of an element differed by 0.01 e in the median, and by about 0.3 e at most, in perchlorates, where our DFT code's match a calculation with all the electrons."}, "notes": ["A Bader charge is not an oxidation state: in a salt it's usually smaller, and in an alloy it also counts how the atoms share the space.", "Our own script averages the atoms' charges, and gives any maximum of the density on a bond between two like atoms of a non-metal or metalloid to those atoms.", "Electrons between the atoms, as in an electride, count as an atom's unless the density has a maximum there.", "The values leave out spin–orbit coupling."], "values": {"mean_charges_e": {"Pt": -1.4, "Ga": 0.7}, "mean_basin_volumes_Å3": {"Pt": 23.9, "Ga": 14.2}}, "structure": {"cell": {"a": 5.935}, "sites": [["Pt", "4a", 0, 0, 0], ["Ga", "8c", 0.25, 0.25, 0.25]], "relaxed_in": "r²SCAN", "starting_structure": "a measured one from the Crystallography Open Database"}, "ground_state": {"method": "r²SCAN", "program": "our DFT code", "energy_above_hull_meV_per_atom": 0, "magnetic_order": "none"}, "run_times": {"this_property": ["Our DFT code, r²SCAN single point with Bader charges (3 atoms, 16×16×16 k-mesh): 4 s on 4 vCPUs (AMD EPYC)."]}}